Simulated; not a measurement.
{"material": "amorphous Sn₄₆In₂₄Ge₂₂Al₈ oxide", "nominal_atomic_percent": {"Al": 2.82, "Ge": 7.75, "In": 8.45, "O": 64.79, "Sn": 16.2}, "how_its_cells_were_made": "The learned potential PET-MAD-S 1.6 cooled 6 melts of about 100 atoms (starting temperature 3500 to 3900 K) at 76 to 86 K/ps, with its pressure corrected to DFT's, to 45% of their starting temperature, and then to 300 K in a few ps. VASP, in r²SCAN+rVV10 without spin, then relaxed each glass's atoms and volume at 0 K. Springs kept the hot anions from pairing. So fast a quench leaves more disorder than a real glass has, and the composition may really crystallise or unmix.", "cell": "Number 2 of 6. One cell's values scatter about the glass's.", "atoms_in_the_cell": {"Al": 2, "Ge": 8, "In": 8, "O": 65, "Sn": 17}, "structure": {"method": "A learned potential's quench, last relaxed in r²SCAN+rVV10 by our DFT code.", "cubic_cell_side_angstrom": 10.754, "positions_angstrom": {"Al": [[0.59, 6.83, 8.83], [9.0, 5.14, 8.23]], "Ge": [[0.84, 0.98, 8.05], [7.2, 2.99, 10.08], [8.28, 6.03, 5.13], [9.4, 3.0, 3.43], [9.1, 5.07, 0.82], [5.53, 7.08, 4.49], [9.24, 9.06, 5.8], [4.49, 1.8, 1.96]], "In": [[8.6, 0.27, 8.41], [1.98, 0.21, 1.59], [9.33, 2.61, 6.28], [6.48, 10.35, 3.92], [0.18, 6.27, 3.3], [5.98, 5.39, 7.36], [10.07, 1.67, 0.37], [6.17, 4.99, 1.85]], "O": [[3.31, 8.58, 5.81], [3.56, 3.92, 8.4], [9.21, 1.58, 2.39], [10.15, 3.75, 7.82], [2.63, 9.05, 2.69], [3.17, 1.26, 3.0], [5.48, 3.83, 6.21], [1.46, 5.33, 9.48], [1.05, 2.2, 1.39], [1.71, 7.08, 4.48], [5.64, 5.6, 10.57], [10.75, 2.63, 4.53], [5.73, 0.55, 1.81], [9.73, 4.37, 2.41], [4.18, 6.32, 7.91], [8.7, 5.82, 9.97], [3.27, 7.22, 10.69], [0.68, 8.2, 10.02], [8.63, 10.4, 4.74], [1.58, 2.13, 6.75], [4.38, 9.12, 8.39], [5.75, 10.2, 6.26], [6.79, 5.85, 4.06], [4.51, 6.27, 2.43], [3.25, 4.06, 0.27], [2.63, 0.13, 5.36], [8.36, 9.22, 7.3], [4.43, 1.33, 7.69], [8.43, 8.69, 10.69], [8.06, 1.4, 10.37], [1.63, 2.28, 9.23], [7.84, 9.96, 2.25], [1.6, 5.21, 6.45], [2.89, 3.45, 4.7], [10.33, 8.41, 2.83], [3.16, 9.7, 0.35], [6.0, 7.38, 6.15], [9.8, 5.39, 4.73], [5.83, 8.51, 0.62], [10.21, 3.82, 10.7], [6.77, 10.19, 9.21], [7.63, 1.66, 7.17], [8.15, 3.07, 4.62], [7.52, 3.97, 8.69], [5.64, 1.36, 4.44], [7.67, 3.76, 0.86], [4.85, 3.49, 2.48], [1.73, 5.04, 2.4], [10.18, 0.76, 6.95], [10.45, 0.53, 9.41], [5.39, 8.53, 3.49], [4.15, 6.0, 4.94], [3.52, 1.45, 0.49], [10.49, 6.33, 1.13], [7.8, 6.27, 1.54], [2.11, 10.47, 8.22], [6.74, 7.14, 8.59], [10.63, 10.35, 1.13], [7.96, 5.33, 6.69], [0.82, 0.1, 3.64], [0.2, 9.02, 5.81], [5.57, 2.53, 10.26], [10.0, 6.52, 7.89], [8.4, 7.78, 4.94], [1.91, 7.62, 7.98]], "Sn": [[5.9, 1.97, 6.27], [3.75, 5.53, 9.73], [1.85, 1.81, 4.63], [1.76, 9.12, 4.52], [3.76, 10.31, 6.87], [1.32, 4.06, 0.66], [6.32, 8.82, 7.65], [4.07, 8.18, 1.6], [9.68, 10.43, 3.0], [7.13, 7.06, 10.51], [1.48, 3.89, 7.84], [2.79, 6.72, 6.37], [2.64, 8.8, 9.44], [6.93, 10.26, 0.47], [10.2, 8.33, 0.8], [3.77, 2.25, 9.45], [3.43, 4.79, 3.44]]}}, "density": {"method": "The volume that VASP's r²SCAN+rVV10 gave after the learned potential's quench.", "known_error": "It was 4% from the measured density (root mean square) in 45 oxide glasses and dense films.", "g_per_cm3": 6.16}, "thermal_conductivity": {"method": "Calculated by the harmonic theory of Allen and Feldman, in r²SCAN+rVV10 without spin, by our plane-wave PAW DFT code. That relaxed the cell's atoms again at its volume, to 0.003 eV/Å, and found its force constants by perturbation theory, at 500 eV and Γ. They were interpolated to 4×4×4 wavevectors, with the long-ranged forces of the Born charges. A mode's diffusivity sums its couplings to the others by the heat flux, and we gave that sum's delta function a Gaussian's standard deviation of 1.1 meV, which is four spacings of the lower half of the modes. The modes have Bose–Einstein statistics, and the structure is frozen at every temperature. Anharmonicity, the long free paths of sound waves, any electrons' heat and a film's interfaces are left out.", "known_error": "It usually reads low, and it failed its check on films. For about 55 bulk oxide glasses at room temperature, it gave a median 0.8 of the measured value, and 0.65 to 1.1 for eight in ten. About a quarter of those were measured as diffusivities, which we multiplied by our own heat capacities. For 19 oxide and nitride films the median was 0.8 too, but that range was 0.5 to 1.6, and it predicted the changes between one laboratory's films no better than assuming none. In–Zn and In–Ga–Zn oxides read 0.45 to 0.75, and no oxide of Hf or Zr could be checked. Other temperatures are nearly unchecked, and the cold values can be much lower still, as Si₃N₄'s was at 100 K.", "at_300_k_w_per_m_k": 0.768, "along_x_y_and_z_at_300_k_w_per_m_k": [0.783, 0.766, 0.754], "by_temperature_w_per_m_k": {"100 K": 0.422, "150 K": 0.56, "200 K": 0.655, "250 K": 0.721, "300 K": 0.768, "400 K": 0.826, "500 K": 0.858, "600 K": 0.877}}, "dielectric_response": {"method": "Perturbation theory in r²SCAN+rVV10 by our DFT code, on a shifted 2×2×2 mesh, with the ions' part from the harmonic modes at Γ. One soft mode can dominate that part in a cell.", "known_error": "These weren't themselves checked against measurements. In 356 oxide cells both constants were a median 2% above those of a method in VASP, whose static constant erred by about 25% against measured oxides. That one was 1.6 to 1.8 times too high for five of nine films with much La or Zr, and only 0.4 to 0.6 of the four highest measured constants, those of Nb₂O₅, SrTa₂O₆, LaLuO₃ and a bismuth borate.", "electronic_dielectric_constant": 4.09, "static_dielectric_constant": 13.7, "mean_born_charges_e": {"Al": 2.9, "Ge": 3.65, "In": 3.36, "O": -2.03, "Sn": 4.12}}, "run_times": ["r²SCAN+rVV10 relaxation, perturbation theory with a field and Allen–Feldman sums in our DFT code (100 atoms): 562 s on 16 vCPUs (AMD EPYC)."]}